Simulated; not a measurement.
{"formula": "LiLaNiSn", "space_group": "F-43m", "property": "relaxed structure and formation energy", "method": {"name": "r²SCAN", "program": "dft", "known_error": "On alloys and other crystals with few anions or none in our tests, it missed measured formation enthalpies by 0.05 eV per atom and volumes by 1.5% on average. Its competing phases and elements may have used any of our builds. Put on one zero, their energies agreed within 0.13 meV per atom in nine of ten, but about one magnetic run in fifty ended in another state."}, "notes": ["A learned potential took the relaxation's first steps, and DFT finished it. No distortion of lower symmetry was looked for, except any that an order of spins or orbitals brings, so the crystal may be unstable against one.", "The values with spin–orbit coupling rest on a further run, with no atom moved. All the others leave it out.", "The hull is built from a list of measured and predicted phases of these elements, in the same method. Most of those were relaxed by a learned potential and then loosely by DFT, which in a few left the potential's cell as it was.", "In our tests the cohesive energies of 22 transition metals missed by 0.4 eV per atom on average, and a compound carries its elements' errors in proportion.", "Our list of phases has no other structure of this formula, so none was compared.", "In an intermetallic compound, boride, carbide or silicide of a transition metal, the gap in r²SCAN can be too wide as well as too narrow."], "caution": "Some of these results are doubtful; see the notes after them.", "structure": {"cell": {"a": 6.779}, "sites": [["Li", "4a", 0, 0, 0], ["La", "4c", 0.25, 0.25, 0.25], ["Ni", "4b", 0.5, 0.5, 0.5], ["Sn", "4d", 0.75, 0.75, 0.75]], "relaxed_in": "r²SCAN", "before_relaxation": {"source": "a calculated one from the Open Quantum Materials Database", "space_group": "F-43m", "cell": {"a": 6.769}, "sites": [["Li", "4a", 0, 0, 0], ["La", "4c", 0.25, 0.25, 0.25], ["Ni", "4b", 0.5, 0.5, 0.5], ["Sn", "4d", 0.75, 0.75, 0.75]]}}, "values": {"formation_energy_eV_per_atom": -0.537, "energy_above_hull_meV_per_atom": 74, "cohesive_energy_eV_per_atom": 3.89, "band_gap_eV": 0.53, "gap_is_direct": false, "least_direct_gap_eV": 0.88, "density_g_per_cm3": 6.89, "volume_Å3_per_atom": 19.47, "magnetic_order": "none", "formation_energy_with_spin_orbit_eV_per_atom": -0.539, "band_gap_with_spin_orbit_eV": 0.52, "least_direct_gap_with_spin_orbit_eV": 0.76, "dimensions_of_bonding": 3, "is_polar": false, "nearest_neighbours_Å": {"Li–La": 2.94, "Ni–Sn": 2.94}, "neighbours": {"Li": "4 La at 2.94 Å, 4 Sn at 2.94 Å and 6 Ni at 3.39 Å", "La": "4 Li at 2.94 Å, 4 Ni at 2.94 Å and 6 Sn at 3.39 Å", "Ni": "4 Sn at 2.94 Å, 4 La at 2.94 Å and 6 Li at 3.39 Å", "Sn": "4 Ni at 2.94 Å, 4 Li at 2.94 Å and 6 La at 3.39 Å"}, "lowest_mixture_of_other_formulas": [{"formula": "Li4La3Sn4", "space_group": "Immm", "share_of_atoms": 0.55, "formation_energy_eV_per_atom": -0.769, "structure_is_by_analogy": true}, {"formula": "LaNi5", "space_group": "P6/mmm", "share_of_atoms": 0.3, "formation_energy_eV_per_atom": -0.235, "structure_is_from": "the Materials Project"}, {"formula": "LiLaSn", "space_group": "P6_3mc", "share_of_atoms": 0.15, "formation_energy_eV_per_atom": -0.788, "structure_is_by_analogy": true}], "energy_above_that_mixture_meV_per_atom": 74}, "notes_on_the_results": {"notes": ["With a gap as narrow as this crystal's, r²SCAN can put the wrong valley lowest, as it does in Ge.", "The formation energy is relative to bcc Li, double hcp La, ferromagnetic fcc Ni and grey Sn.", "No moments survive from a start with parallel spins.", "The band gap is indirect, from a point near k = (0.22, 0.22, 0) to a point near k = (0.55, 0, 0). The least direct gap lies at a point near k = (0.22, 0.22, 0). Here k is in the reciprocal axes of the conventional cell."]}, "run_times": {"relaxation_and_ground_state": ["The learned potential PET-OMat, first guess at the structure, which DFT may not use (4 atoms): 7 s on 4 vCPUs (AMD EPYC).", "r²SCAN single point, 3 runs (4 atoms): from 4 s (6×6×6 k-mesh) to 10 s (5×5×5 k-mesh, spin-polarised) on 4 vCPUs (Intel Xeon), summing to 19 s.", "r²SCAN relaxation (4 atoms, 6×6×6 k-mesh, 4 steps): 12 s on 4 vCPUs (Intel Xeon).", "r²SCAN single point with band energies, 4 runs (4 atoms, 7×7×7 k-mesh): from 4 s (bands at 10 k-points) to 11 s (bands at 70 k-points) on 4 vCPUs (Intel Xeon), summing to 32 s.", "r²SCAN+SOC single point with band energies (4 atoms, 6×6×6 k-mesh, bands at 10 k-points): 7 s on 4 vCPUs (Intel Xeon).", "Together these used 5.1 vCPU-minutes."]}}